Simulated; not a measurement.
{"formula": "SrMgZn2Ga", "space_group": "Imm2", "property": "optical response and colour of a metal", "method": {"name": "r²SCAN", "program": "dft", "known_error": "In our tests on 21 metals, its reflectance near 633 nm missed the measured one by 4 percentage points in the median, but by 19 to 28 in copper, TiN and AuAl₂, and in an earlier test by 38 in VN."}, "notes": ["The spectrum is that of independent particles, without local fields or spin–orbit coupling. The free electrons' damping isn't calculated, but taken as 0.1 eV. The transitions between bands are smeared by 0.1 eV, and their lifetimes, which would smooth peaks and dips, are left out.", "A reflectance is a flat surface's at normal incidence, and the colour is that of its mirror reflection in daylight. They and ε are means over polarisations. The film is free-standing and has that mean ε, and the sunlight is AM1.5G. The sphere is far smaller than the wavelength, and a value for a range is a mean over photon energy. The dip is the lowest clear local minimum from 390 to 750 nm, and its place is only rough.", "The lowest plasmon is taken as the first energy at which ε₁ rises through zero with an ε₂ under 2, or under 5 if that zero is sharp. The strongest peak of energy loss can lie far higher. Over 8 eV ε₁ often grazes zero, so the plasmon can be many eV wide, and another zero could have counted. Its energy hasn't been tested against measurement."], "values": {"unscreened_plasma_energy_of_free_electrons_eV": 5.56, "least_unscreened_plasma_energy_over_polarisations_eV": 5.1, "polarisation_of_plasmon_and_onset": "along c", "lowest_plasmon_eV": 11.6, "interband_onset_eV": null, "reflectance_percent": {"450 nm": 58, "550 nm": 55, "633 nm": 58, "650 nm": 58}, "permittivity_at_633_nm": {"ε1": -3.6, "ε2": 16}, "dip_in_reflectance": {"wavelength_nm": 390, "reflectance_percent": 50}, "interband_ε2": {"0.5 eV": 43, "0.75 eV": 22, "1 eV": 19, "1.25 eV": 18, "1.5 eV": 19, "2 eV": 15, "3 eV": 9.7, "5 eV": 3.6}, "plasmonic_quality_−ε1/ε2_at_633_nm": 0.23, "colour_CIELAB": {"L*": 80, "a*": -1, "b*": -1, "C*": 1}, "sunlight_absorbed_by_an_opaque_piece_percent": 36, "daylight_through_a_10_nm_film_percent": 26, "width_of_hyperbolic_range_eV": 0.0, "absorption_of_a_small_sphere_in_water_um2_per_um3": {"400 to 700 nm": 20, "700 to 1350 nm": 6.3}, "mean_interband_ε2_from_800_to_2500_nm": 22}, "structure": {"cell": {"a": 4.385, "b": 4.441, "c": 11.239}, "sites": [["Sr", "2a", 0, 0, 0], ["Mg", "2b", 0, 0.5, 0.2515], ["Zn", "2a", 0, 0, 0.6125], ["Zn", "2b", 0, 0.5, 0.7524], ["Ga", "2a", 0, 0, 0.3867]], "relaxed_in": "r²SCAN", "starting_structure": "a calculated one from the Alexandria database"}, "ground_state": {"method": "r²SCAN", "program": "dft", "energy_above_hull_meV_per_atom": 35, "magnetic_order": "none"}, "notes_on_the_results": {"notes": ["The free electrons' plasma energy is 5.56 eV (5.3 along a, 5.1 along b and 6.2 along c). The plasmon is given for light polarised along c, where the crystal conducts best. With the transitions between bands, the lowest plasmon lies at 11.60 eV, where that polarisation's ε₁ rises through zero and ε₂, with the free electrons' part, is 0.40.", "For light polarised along c, the ε₂ of the transitions between bands is already over 1 at 0.3 eV, the lowest energy that is looked at, so no onset is given. A clear window, in which it stays under 1 just above the plasmon, is looked for only where the plasmon lies under 5 eV.", "At 633 nm, by axis, ε is −0.64 + 19i along a, 0.04 + 18i along b and −10 + 9.8i along c. Depending on the polarisation, it reflects 54% along a, 52% along b and 69% along c, a contrast of 17 points.", "The absorption of a small sphere of it in water has no strong, clear peak between 0.5 and 5 eV, but rises to 146 μm² per μm³ by 5 eV. The sphere's plasmon needs ε₁ near −3.5 and a small ε₂.", "From 1.79 eV to 1.96 eV, ε₁ is negative for one polarisation and positive for another. But to count as hyperbolic it has to be larger in size than ε₂ in both, and no such range is 0.05 eV wide. Within that stretch it comes nearest at 1.84 eV, where ε is −0.77 + 18i along a, 1.1 + 16i along b and −12 + 12i along c."]}, "run_times": {"this_property": ["r²SCAN single point with independent-particle optics (5 atoms, 576 k-points, 67 bands, k·p interpolation between the k-points): 60 s on 4 vCPUs (AMD EPYC)."]}}